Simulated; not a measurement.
{"formula": "Sc6GeP2Se3", "space_group": "C2/m", "property": "plasma frequency and Fermi velocity", "method": {"name": "r²SCAN", "program": "The DFT code and BoltzTraP2 26.3.1", "known_error": "In our tests on 28 metals, its plasma frequencies missed the measured ones by 13% in the median and were mostly too high, most of all in the magnets Fe and FeSn, at 1.7 and 2.6 times the measured."}, "notes": ["BoltzTraP2 interpolated the bands from 614 irreducible k-points. The sums over the Fermi surface are at 300 K, without spin–orbit coupling. The plasma frequency is Drude's, unscreened. All electrons are taken to have one mean free path λ, which isn't calculated. Correlations that make electrons heavier are left out."], "structure": {"cell": {"a": 16.784, "b": 3.82, "c": 7.72, "beta": 104.01}, "sites": [["Sc", "4i", 0.1635, 0, 0.0969], ["Sc", "4i", 0.1723, 0, 0.571], ["Sc", "4i", 0.4955, 0, 0.7568], ["Ge", "2a", 0, 0, 0], ["P", "4i", 0.3329, 0, 0.6655], ["Se", "2c", 0, 0, 0.5], ["Se", "4i", 0.3329, 0, 0.1676]], "relaxed_in": "r²SCAN", "starting_structure": "a calculated one from the Alexandria database"}, "values": {"plasma_frequency_eV": 3.84, "rms_fermi_velocity_1e5_m_per_s": 5.82, "resistivity_times_mean_free_path_1e-16_ohm_m2": 20.2, "lowest_plasma_frequency_eV": 3.29, "highest_plasma_frequency_eV": 4.17, "resistivity_times_mean_free_path_along_best_axis_1e-16_ohm_m2": 17.1, "resistivity_times_mean_free_path_along_worst_axis_1e-16_ohm_m2": 25.8}, "ground_state": {"method": "r²SCAN", "program": "dft", "energy_above_hull_meV_per_atom": 5, "magnetic_order": "none"}, "notes_on_the_results": {"notes": ["The plasma frequency is 4.17 eV along b, 4.01 at 15° from [101] and 3.29 at 26° from [10−1], with a root mean square of 3.84. On their own k-mesh, these sums have 0.33 states per eV and atom at the Fermi level.", "The resistivity times λ is 17.1 × 10⁻¹⁶ Ω m² along b, 19.6 at 21° from [101] and 25.8 at 20° from [10−1], with a harmonic mean of 20.2."]}, "run_times": {"this_property": ["r²SCAN single point with band energies, 5 runs (12 atoms, 200 k-points): from 13 s (bands at 86 k-points) to 25 s (bands at 614 k-points) on 16 vCPUs (AMD EPYC), summing to 99 s.", "BoltzTraP2, band interpolation and Boltzmann transport, 3 runs (12 atoms, 5 bands): from 4 s (86 irreducible k-points) to 5 s (614 irreducible k-points) on 4 vCPUs (AMD EPYC), summing to 14 s.", "Together these used 27 vCPU-minutes."]}}